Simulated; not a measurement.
{"material": "amorphous Hf₀.₇Sm₀.₃O₁.₈₅ on GaN", "family": "amorphous insulators on GaN and silicon carbide", "design": {"channel": "GaN", "host": "Hf", "guest": "Sm", "share": 0.3, "nitrogen": 0}, "what": "band alignment of amorphous Hf₀.₇Sm₀.₃O₁.₈₅ on GaN(0001)", "method": "The line-up is the mean of 10 stacks in r²SCAN, and the insulator's edges are the median of 6 vibrating cells in dielectric-dependent PBE0. All were quenched with the learned potential PET-MAD. The channel's edges are HSE06's, with spin–orbit coupling. The code is our DFT code, but for the channel's lattice and spin–orbit shift and the permittivity, which are VASP's. The interfaces are abrupt, with no interlayer. A stack has a gap if r²SCAN gives it over 0.3 eV at its one k-point. The others are averaged in, and the barriers are unsound if they are the majority. The optical permittivity is from r²SCAN in VASP.", "check_against_measurements": {"summary": "Barriers for holes were compared with 18 photoemission values from three groups, mostly of simple oxides on GaN. A change of insulator within one group's values was 0.63 eV off, against 1.03 eV for predicting no change, but among the metal oxides alone it was hardly better than predicting no change. Barriers for electrons failed the same check (1.6 eV off, no better than no change), and oxynitrides, the interface's own dipole and the other properties are unchecked.", "properties": {"barrier for holes": {"bar": "missed, with an error in a change of 0.63 eV, where 0.5 was allowed and predicting no change gives 1.03", "least_change_taken_as_resolved": "0.65 eV"}}, "failed": {"barrier for electrons": "an error in a change of 1.63 eV, against a bar of 0.50 and 1.60 for predicting no change"}}, "known_limit": "Against 12 measured cases on GaN and SiC, ten of this method's conduction edges were within about 0.8 eV, as often high as low. MgO's was about 3 eV too low, and that of an oxide of Al and Ti 1.5 eV too high. So a change in the barrier for electrons between insulators was no better than predicting none. Where our DFT code holds a lanthanide's 4f shell in the core, it uses pslibrary's PAW files with an added f projector. That projector was set by agreement with VASP, so a repeat in VASP isn't wholly independent.", "caveats": ["The learned potential treated Sm as Y. DFT has Sm with its 4f shell in the core, so the edges leave out any 4f levels.", "By our own rule, a cell is partly crystallised if its cations' strongest Bragg peak is over half a perfect crystal's. Glassy ones have 0.15 to 0.4 of it, and some lie between.", "The hybrid's gaps of these glasses can miss those of real films by about 2 eV either way. Silica's is 9.9 eV against a measured 8.9 (Afanas'ev and Stesmans, 2000), and MgO's barriers on GaN are 2.3 eV for holes and 0.1 for electrons, against a measured 1.2 and 2.8 (Supardan and colleagues, 2019)."], "against_photoemission": "This very pair wasn't compared. In the check's HfO₂ on GaN, the barrier for holes is 0.31 eV above the median of 2 series of measurements (whose values span 1.3 eV). This design may miss by another amount.", "percent_of_stacks_with_a_gap": 100.0, "channel_gap_ev": 3.154, "values": {"electron_barrier_ev": 1.946, "hole_barrier_ev": 0.938, "insulator_gap_ev": 6.038, "density_g_cm3": 8.267, "optical_permittivity": 3.978}, "standard_errors_of_sampling": {"electron_barrier_ev": 0.105, "hole_barrier_ev": 0.098, "insulator_gap_ev": 0.055, "density_g_cm3": 0.088, "optical_permittivity": 0.041}, "partly_crystallised_but_counted_with_the_rest": {"stacks": "0 of 10", "cells_of_the_glass": "0 of 6"}, "definitions": "The barrier for holes is the channel's valence edge less the insulator's, and that for electrons is the insulator's conduction edge less the channel's. By our own rule, the glass's valence edge passes over one filled level for every 20 anions, which in oxides usually puts it 0.2 to 0.7 eV under the highest, and with nitrogen can put it further. Its conduction edge passes over up to as many empty levels that are spread over fewer than ten atoms.", "run_times": ["r²SCAN and HSE06 on the channel's crystal in our DFT code (4 atoms): 11 s on 16 vCPUs (Intel Xeon).", "melt, quench and vibrations of the glass with PET-MAD, 6 runs (97 atoms): 1,700 to 1,896 s each on 4 vCPUs (AMD EPYC).", "r²SCAN relaxation of the glass in our DFT code, 6 runs (97 atoms): 146 to 876 s each on 16 vCPUs (AMD EPYC, Intel Xeon).", "levels of the glass in our DFT code, once with HSE06 and twice with dielectric-dependent PBE0, 6 runs (97 atoms): 410 to 712 s each on 16 vCPUs (AMD EPYC, Intel Xeon).", "melt and quench of the insulator on the channel with PET-MAD, 10 runs (274 atoms): 777 to 2,277 s each on 16 vCPUs (AMD EPYC, Intel Xeon).", "r²SCAN relaxation of the stack in our DFT code, 10 runs (364 atoms): 471 to 850 s each on 16 vCPUs (AMD EPYC, Intel Xeon)."]}